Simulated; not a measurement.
{"formula": "Mg2Si", "space_group": "Fm-3m", "property": "a calculation that gave no result", "of": "the optical frequencies, with the atoms that move in each", "method": {"name": "lattice dynamics at Γ, starting from the crystal as relaxed in OFR2", "program": "VASP 6.6.1", "in_general": "The harmonic frequencies at the zone centre of the primitive cell are calculated in the ground state's own method and magnetic order, for a metal or an insulator. They leave out the longitudinal shift, anharmonicity and the rest of the zone, so they can't show that a crystal is stable. Against 15 or more crystals' measurements, r²SCAN's and HSE06's highest frequency was typically 2 or 3% off, more if soft. Our DFT code gives the force constants, or VASP the forces on displaced atoms, from which our own scripts take them. The scripts impose the crystal's symmetry and the acoustic sum rule, and find the modes."}, "notes": ["Its times may leave out other runs that it had begun."], "structure": {"cell": {"a": 6.301}, "sites": [["Mg", "8c", 0.25, 0.25, 0.25], ["Si", "4a", 0, 0, 0]], "relaxed_in": "OFR2", "starting_structure": "a measured one from the Crystallography Open Database"}, "notes_on_the_results": {"notes": ["The electrons did not reach self-consistency in VASP."]}, "run_times": {"this_calculation": ["VASP, OFR2 forces in one displaced cell for Γ phonons (3 atoms, 6×6×6 k-mesh): 2.0 min on 16 vCPUs (Intel Xeon).", "VASP, OFR2 forces in one displaced cell for Γ phonons, with its SCF unconverged (3 atoms, 6×6×6 k-mesh): 2.2 min on 16 vCPUs (AMD EPYC).", "Together these used 67 vCPU-minutes."]}}